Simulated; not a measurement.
{"formula": "Ta4FeGe", "space_group": "P4/mcc", "property": "magnetocrystalline anisotropy and orbital moments", "method": {"name": "r²SCAN with spin–orbit coupling, in the projected form, by second variation, summed by tetrahedra", "program": "dft", "known_error": "On 20 ferromagnetic metals in our tests, given their measured structures and orders, it had the measured easy direction for 16 and the anisotropy constant within a factor of two for 10, but another order can reverse its sign. r²SCAN has no unique form for spins that can tilt. On 60 random magnets with small cells, in the DFT code but with smearing, older PAW data and coarser k-meshes, the spin–orbit part in its multicollinear form, which we trust less, differed from the projected form's by a median of 21%, and had the other sign for 6. In the projected form, second variation came within 10% of self-consistent runs for 56 of the 58 of those that had both."}, "notes": ["With so heavy an element, second variation can be a third off a self-consistent result.", "The anisotropy is for 0 K, and includes the dipolar energy. We haven't tested the orbital moments against measurements.", "The remaining notes are on the crystal's structure and ground state.", "r²SCAN puts the magnetic metals Cr, Fe and Co too low in energy beside many of their compounds, so one that has been made can seem unstable, most of all where that element is among its competing phases.", "r²SCAN can give a metal moments that are too large, or that the real one lacks, and can choose the wrong order."], "values": {"anisotropy_constant_MJ_per_m3": -4.47, "anisotropy_energy_meV_per_magnetic_atom": -2.7, "easy_plane_at_right_angles_to": "c", "direction_is_clear_of_the_k_point_error": true, "orbital_moments_μB": {"spins along c": {"Ta": -0.011, "Fe": 0.1}, "spins along b": {"Ta": -0.007, "Fe": 0.05}}}, "structure": {"cell": {"a": 6.252, "c": 5.012}, "sites": [["Ta", "8m", 0.1478, 0.3302, 0], ["Fe", "2a", 0, 0, 0.25], ["Ge", "2c", 0.5, 0.5, 0.25]], "relaxed_in": "r²SCAN", "starting_structure": "a calculated one, made by putting other elements into a structure from the Materials Project or the Crystallography Open Database and relaxing it with the learned potential PET-OMat"}, "ground_state": {"method": "r²SCAN", "program": "dft", "energy_above_hull_meV_per_atom": 44, "magnetic_order": "antiferromagnetic"}, "notes_on_the_results": {"notes": ["In the calculated order, spins are parallel out to 5.01 Å, and opposed in half of the Fe–Fe pairs at 6.25 Å and in half at 6.74 Å. The real crystal's pattern can be another.", "Spin–orbit coupling is added to the collinear state by second variation. In r²SCAN the spin moments within atomic spheres are Ta ±0.04 and 0.00; Fe ±1.46 μB.", "The spins lie in the plane at right angles to c. Along c they cost 2.73 meV per magnetic atom more, so K = −4.47 MJ/m³, to within about 0.57 from the k-points and how they are summed. The order has less symmetry than the crystal, and this is for the domain whose spins are reversed by the shortest step along b and kept by that along a.", "In meV per magnetic atom, the energy along b less that along c is made of −2.05 from spin–orbit coupling in second variation with smearing, −0.70 from removing the smearing and +0.03 from the dipolar fields between the atoms (without a sample's shape). Half the change in each element's spin–orbit energy is Ta −2.01, Fe −0.54, Ge −0.05. That splits what two elements cause together equally between them, and would add up to the first part if second order were exact.", "Orbital moments are means over a site's atoms, projected on orthogonalised (Löwdin) atomic orbitals, in second variation, and positive where parallel to the atom's spin.", "The dipolar part is summed over the spin density of the run without spin–orbit coupling. It leaves out each atom's field on itself, taking an atom to be all the points that lie nearest to it. With touching spheres as the atoms, it would be +0.02 meV per magnetic atom, in place of +0.03.", "In its projected form, r²SCAN sees the spin density only along the direction that is being tested, so a tilt of the spins away from that direction has no exchange field.", "The finest k-mesh has 2,592 points. The directions' energies are summed on it by tetrahedra, which have no smearing but converge more slowly with the k-mesh. The density, the spin and orbital moments and the elements' shares have a Gaussian smearing of 0.1 eV. The PAW data and the cutoff, of 561 eV, are the defaults of the DFT code."]}, "run_times": {"this_property": ["r²SCAN single point (24 atoms, 96 k-points, spin-polarised): 30 s on 16 vCPUs (Intel Xeon).", "NumPy and SciPy, dipolar sum over the spin density: 5 s on 16 vCPUs (Intel Xeon).", "r²SCAN single point with force-theorem magnetic anisotropy, continued from the converged state, 2 runs (24 atoms, 96 k-points, spin-polarised): 8.6 min (768-point k-mesh for the non-self-consistent bands) and 23 min (2,592-point k-mesh for the non-self-consistent bands) on 16 vCPUs (Intel Xeon).", "Together these used 8.6 vCPU-hours."]}}